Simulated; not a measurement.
{"formula": "ZrV2", "space_group": "P6_3/mmc", "property": "surface energy and work function", "of": {"face": "(0 0 0 1)", "terminations": ["half a plane of Zr, with V at 0.56 Å beneath it as cut", "half a plane of Zr, with 3 V at 1.61 Å beneath it as cut"]}, "method": {"name": "r²SCAN on a slab", "program": "dft"}, "notes": ["Those differ slightly, which adds to the error of any difference between the runs, and can by itself fail a check.", "The cut leaves half of one plane on each side, and a face that ends in a whole plane can have very different values.", "The cut breaks 38.3 Zr–V (3.06 to 3.12 Å), 12.8 V–V (2.64 Å) and 8.5 Zr–Zr (3.21 Å) bonds per nm², for the two new faces together.", "The slab's two sides differ, so its energy and stress are their means, and any pair of numbers is in the order of the terminations.", "The slab is bare and stoichiometric. A learned potential (PET-OMat) chose its cut and starting positions, from which r²SCAN relaxed it, with its middle held.", "The remaining notes are on the crystal's structure and ground state.", "r²SCAN can give a metal moments that are too large, or that the real one lacks, and can choose the wrong order."], "caution": "Some of these results are doubtful; see the notes after them.", "structure": {"cell": {"a": 5.211, "c": 8.685}, "sites": [["Zr", "4f", "1/3", "2/3", 0.0649], ["V", "2a", 0, 0, 0], ["V", "6h", 0.8329, 0.6658, 0.25]], "relaxed_in": "r²SCAN", "starting_structure": "a calculated one from the Materials Project", "slab": {"atoms": 48, "thickness_A": 17.4, "surface_cell": {"a": 5.21, "b": 9.03, "gamma": 90.0}}}, "values": {"mean_surface_energy_J_per_m2": null, "work_function_eV": null}, "ground_state": {"method": "r²SCAN", "program": "dft", "energy_above_hull_meV_per_atom": 48, "magnetic_order": "ferrimagnetic", "kind_of_order_is_decided_in_this_method": false}, "notes_on_the_results": {"notes": ["The slab, or the cell that it's set against, may not have kept the crystal's state of spins and orbitals. So its figures are unreliable, and none is given as a value.", "The remaining notes are on the crystal's structure and ground state.", "The magnetic order is undecided, since the lowest states are too close to rank with confidence."], "on_the_method": {"known_error": "None applies, since it gives no value."}}, "run_times": {"this_property": ["The learned potential PET-OMat, first guess at the structure, which DFT may not use (12 atoms): 14 s on 4 vCPUs (AMD EPYC).", "The learned potential PET-OMat, screening and relaxations of candidate slabs, 3 runs (at most 96 atoms): from 37 s (1 face) to 1.9 min (12 faces) on 16 vCPUs (Intel Xeon), summing to 3.6 min.", "r²SCAN relaxation in a fixed cell, with its SCF unconverged (36 atoms, 35 k-points, spin-polarised, cell with vacuum): 10 min on 16 vCPUs (AMD EPYC).", "r²SCAN relaxation in a fixed cell (36 atoms, 35 k-points, spin-polarised, cell with vacuum, 7 steps): 65 min on 32 vCPUs (AMD EPYC).", "r²SCAN relaxation in a fixed cell, 4 runs (spin-polarised, cell with vacuum): from 55 min (36 atoms, 28 k-points, 6 steps) to 2.1 h (72 atoms, 14 k-points, 8 steps) on 16 vCPUs (AMD EPYC), summing to 5.2 h.", "r²SCAN single point, 11 runs (spin-polarised): from 25 s (12 atoms, 968 k-points) to 9.7 min (72 atoms, 33 k-points, cell with vacuum) on 16 vCPUs (AMD EPYC), summing to 47 min.", "r²SCAN relaxation in a fixed cell (24 atoms, 49 k-points, spin-polarised, cell with vacuum, 6 steps): 1.8 min on 16 vCPUs (AMD EPYC).", "Together these used 135 vCPU-hours.", "These runs were for 6 cuts of its faces together."]}}